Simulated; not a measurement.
{"formula": "Ba4OCl6", "space_group": "P6_3mc", "property": "spin–orbit splittings at the band edges", "method": {"name": "r²SCAN with spin–orbit coupling", "program": "dft", "known_error": "In our tests on 11 semiconductors with no atom heavier than tellurium, r²SCAN's split-off energies were typically 5% under the measured ones (in Carrier and Wei, arXiv:cond-mat/0403409), while its gaps are usually too narrow, and its spin splittings have had only one test against measurement (Sakano et al., arXiv:1205.3005)."}, "notes": ["The bands, and so the gap, were made self-consistent with spin–orbit coupling, with no atom moved.", "The remaining notes are on the crystal's structure and ground state.", "The gap of a halide in r²SCAN+rVV10 is typically 25 to 35% too narrow, by our tests."], "values": {"r²SCAN_gap_without_the_coupling_eV": 5.2, "r²SCAN_gap_with_the_coupling_eV": 5.19, "valence_top_at": "H", "conduction_bottom_at": "Γ", "valence_spin_splitting_meV": 0, "conduction_spin_splitting_meV": 0, "conduction_spin_splitting_coefficient_α_eV_Å": "under 0.05"}, "structure": {"cell": {"a": 9.968, "c": 7.487}, "sites": [["Ba", "2b", "1/3", "2/3", 0], ["Ba", "6c", 0.1955, 0.8045, 0.4349], ["O", "2b", "1/3", "2/3", 0.3333], ["Cl", "6c", 0.1448, 0.8552, 0.0325], ["Cl", "6c", 0.4716, 0.5284, 0.7199]], "relaxed_in": "r²SCAN+rVV10", "starting_structure": "a measured one from the Crystallography Open Database"}, "ground_state": {"method": "r²SCAN+rVV10", "program": "dft", "energy_above_hull_meV_per_atom": 0, "magnetic_order": "none"}, "notes_on_the_results": {"notes": ["Without the coupling, neither edge is a threefold level that lies clear of the other bands, so no split-off energy is given.", "Spins at the valence edge: the band's two branches lie within 1 meV of each other. The edge is a valley away from the k-points at which time reversal makes them meet, so it has no linear coefficient.", "Spins at the conduction edge: the band's two branches lie within 1 meV of each other. Near Γ they have no splitting that is linear in k, or one with a coefficient under 0.05 eV Å. The fit gives about 0.015, which is too small to be resolved here."]}, "run_times": {"this_property": ["r²SCAN single point, 2 runs (22 atoms): 30 s (3×3×3 k-mesh) and 33 s (80 k-points) on 4 vCPUs.", "r²SCAN single point with band energies, 2 runs (22 atoms, 3×3×3 k-mesh): 13 s (bands at 14 k-points) and 25 s (bands at 41 k-points) on 16 vCPUs (AMD EPYC).", "r²SCAN single point with band energies (22 atoms, 3×3×3 k-mesh, bands at 12 k-points): 39 s on 4 vCPUs (AMD EPYC).", "r²SCAN+SOC single point with band energies (22 atoms, 3×3×3 k-mesh, with a search for the band edges over many further k-points): 93 s on 16 vCPUs (AMD EPYC).", "Together these used 42 vCPU-minutes."]}}